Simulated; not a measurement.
{"formula": "MoSe2", "space_group": "P6_3/mmc", "property": "point defect", "of": {"defect": "Se on Mo's site"}, "method": {"name": "HSE06 supercell at one k-point, with the atoms held where r²SCAN+rVV10 left them after a search in PBEsol, and corrected for its size", "program": "VASP 6.6.1, with our DFT code for the band gap and the permittivities, and pydefect 0.10.1 for the correction", "known_error": "This sort of defect wasn't checked systematically, but donors' levels deeper than 0.1 eV were 0.3 eV from measured ones on average, and anion vacancies' 0.5 eV."}, "notes": ["Charges from +2 to −2 were calculated, in a supercell of 54 atoms whose images lie 9.9 Å apart. There, at one mean-value k-point, away from Γ, VASP relaxed 18 defect structures with PBEsol, and then, with r²SCAN+rVV10, the best at each charge that the defect held. A relaxation stops, often at its first step in the second functional, once it is predicted to gain under 4 meV more in the first or 8 meV in the second, and that gain is counted. One that runs out of steps may have up to 50 meV left. The size correction (after Kumagai and Oba) uses a static permittivity of 6.5 to 16.3 by axis.", "VASP then ran HSE06 on six of the defect's structures and on the perfect cell, with the atoms held. Those are the states that were stable in r²SCAN or might become so, and the hybrid hasn't tested any other charge. The valence-band top is the perfect cell's highest level, moved by r²SCAN's step from its k-point to the true top, and the gap of 1.5 eV is HSE06's by our DFT code.", "Only the nearest neighbours are listed, so longer bonds may be left out.", "The remaining notes are on the crystal's structure and ground state.", "A real form can lie above another if it is made at high pressure or temperature. DFT can also misrank two forms, as r²SCAN puts rutile above anatase, and hcp Co above bcc."], "caution": "Some of these results are doubtful; see the notes after them.", "values": {"host_band_gap_eV": 1.48, "stable_charges": [0, -1], "further_charges_may_be_stable": true, "transition_levels": [{"charges": "0/-1", "above_valence_band_eV": 0.76, "below_conduction_band_eV": 0.72}]}, "structure": {"cell": {"a": 3.309, "c": 13.224}, "sites": [["Mo", "2b", 0, 0, 0.25], ["Se", "4f", "1/3", "2/3", 0.1248]], "relaxed_in": "r²SCAN+rVV10", "starting_structure": "a calculated one from the Materials Project"}, "ground_state": {"method": "r²SCAN+rVV10", "program": "our DFT code", "energy_above_hull_meV_per_atom": 6, "magnetic_order": "none"}, "notes_on_the_results": {"notes": ["The perfect crystal gains by a distortion that a defect or a carrier set off in another calculation, so it is probably unstable at 0 K, and these numbers are for the undistorted form.", "A charge of +1 isn't counted, since its last carriers may belong to the host, and stay near the defect only in so small a cell. But it may be a real state of the defect.", "As the Fermi level rises through the gap, the defect's charge seems to go from +1 to 0, then −1. (+1/0) isn't settled, and came out 0.13 eV above the valence-band top and 1.35 eV below the conduction-band bottom. (0/−1) lies 0.76 eV above the valence-band top and 0.72 eV below the conduction-band bottom.", "Counting from the valence-band top, the study from r²SCAN+rVV10's energies, in the same gap, has (0/−1) at 0.74 eV; (−1/−2) at 1.36 eV.", "At a charge of +1, with one unpaired electron and 78% of the atoms' spin on three Mo and two Se, it has 4 Se at 2.52 Å and 2 Mo at 2.73 Å, where Mo had 6 Se at 2.53 Å, and lies 0.8 Å off the site. At a charge of 0, it has 4 Se at 2.53 Å and 2 Mo at 2.75 Å, where Mo had 6 Se at 2.53 Å, and lies 0.7 Å off the site. At a charge of −1, with one unpaired electron and 62% of the atoms' spin on two Mo, it has 4 Se at 2.52 Å and 2 Mo at 2.75 Å, where Mo had 6 Se at 2.53 Å, and lies 0.8 Å off the site.", "The remaining notes are on the crystal's structure and ground state.", "The crystal lies 6 meV per atom above another structure of this formula, one from the Materials Project in space group R3m.", "At its size, the gap in r²SCAN+rVV10 is typically 20 to 40% too narrow, by our tests, and can be under half the real one."]}, "run_times": {"this_property": ["Our DFT code, r²SCAN single point, 2 runs (6 atoms): 4 s (98 k-points) and 5 s (363 k-points) on 4 vCPUs (Intel Xeon).", "Our DFT code, r²SCAN single point with band energies, 4 runs (6 atoms): from 3 s (98 k-points, bands at 22 k-points) to 7 s (98 k-points, bands at 70 k-points) on 4 vCPUs, summing to 19 s.", "Our DFT code, HSE06 single point with band energies (6 atoms, 128 k-points, bands at 3 k-points): 32 s on 16 vCPUs (AMD EPYC).", "Our DFT code, r²SCAN DFPT Γ-point phonons, permittivity and Born charges with their ground state (6 atoms, 128 k-points, 128-point k-mesh for the density and further k-points of its own for the field's response): 53 s on 4 vCPUs (AMD EPYC).", "pydefect, finite-size charge corrections, 28 runs: 2 to 4 s each on 4 vCPUs, summing to 70 s.", "Its runs, timed or not, include those on the perfect crystal, and the semilocal search for the defect's structures."]}}